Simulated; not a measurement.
{"material": "amorphous Sc₀.₈Nb₀.₂O₁.₇ on GaN", "family": "amorphous insulators on GaN and silicon carbide", "design": {"channel": "GaN", "host": "Sc", "guest": "Nb", "share": 0.2, "nitrogen": 0}, "what": "one cell of amorphous Sc₀.₈Nb₀.₂O₁.₇", "formula": "Nb8Sc32O68", "method": "Quenched from the melt with the learned potential PET-MAD, which also gave the vibrations, and relaxed with its cell in r²SCAN (our DFT code). The gap with vibrations is from one snapshot, so its difference from the gap at rest is noisy. A gap is at Γ. It passes over one filled level for every 20 anions, and up to as many empty ones that are spread over fewer than ten atoms. The number of empty levels that are passed over is 1 in r²SCAN, 1 in HSE06, and in dielectric-dependent PBE0 1 at rest and 3 in the snapshot. So those four gaps may not all end on the same level. With 1 empty level passed over in each, and the same filled ones, the gaps would be 3.81, 4.91, 5.39 and 4.68 eV. Our DFT code is version 0.2.0, and VASP is version 6.6.1, in our patched build r10. PET-MAD gives forces in two ways, as the gradient of its energy and by a quicker direct prediction, which needn't agree with it. This cell was quenched with the gradient, and the glasses in the method's own check against measurements with the direct forces. The optical permittivity is from r²SCAN in VASP.", "check_against_measurements": {"summary": "Barriers for holes were compared with 18 photoemission values from three groups, mostly of simple oxides on GaN. A change of insulator within one group's values was 0.63 eV off, against 1.03 eV for predicting no change, but among the metal oxides alone it was hardly better than predicting no change. Barriers for electrons failed the same check (1.6 eV off, no better than no change), and oxynitrides, the interface's own dipole and the other properties are unchecked.", "properties": {"barrier for holes": {"bar": "missed, with an error in a change of 0.63 eV, where 0.5 was allowed and predicting no change gives 1.03", "least_change_taken_as_resolved": "0.65 eV"}}, "failed": {"barrier for electrons": "an error in a change of 1.63 eV, against a bar of 0.50 and 1.60 for predicting no change"}}, "known_limit": "Against 12 measured cases on GaN and SiC, ten of this method's conduction edges were within about 0.8 eV, as often high as low. MgO's was about 3 eV too low, and that of an oxide of Al and Ti 1.5 eV too high. So a change in the barrier for electrons between insulators was no better than predicting none.", "caveats": ["By our own rule, a cell is partly crystallised if its cations' strongest Bragg peak is over half a perfect crystal's. Glassy ones have 0.15 to 0.4 of it, and some lie between.", "The hybrid's gaps of these glasses can miss those of real films by about 2 eV either way. Silica's is 9.9 eV against a measured 8.9 (Afanas'ev and Stesmans, 2000), and MgO's barriers on GaN are 2.3 eV for holes and 0.1 for electrons, against a measured 1.2 and 2.8 (Supardan and colleagues, 2019)."], "quench_ps": 13.8, "partly_crystallised": false, "density_g_cm3": 4.076, "optical_permittivity_zz": 4.556, "gap_ev": {"r2scan": 3.811, "hse06": 4.906, "dielectric_dependent_pbe0": 5.393, "dielectric_dependent_pbe0_with_vibrations": 4.962}, "cations": {"Nb": {"anions_around": 5.625, "median_bond_angstrom": 1.967}, "Sc": {"anions_around": 6.0, "median_bond_angstrom": 2.12}}, "largest_force_left_ev_angstrom": 0.038, "structure_from_learned_potential": {"lattice_angstrom": [[11.159, 0.0, 0.0], [0.0, 11.159, 0.0], [0.0, 0.0, 11.159]], "sites_fractional": [["Nb", 0.0915, 0.7663, 0.3602], ["O", 0.8559, 0.41, 0.6807], ["O", 0.1201, 0.3912, 0.6338], ["Sc", 0.4524, 0.1777, 0.0397], ["Sc", 0.4926, 0.8869, 0.0282], ["O", 0.1809, 0.4855, 0.8466], ["O", 0.7166, 0.4705, 0.9808], ["Sc", 0.1718, 0.8322, 0.7316], ["O", 0.6352, 0.111, 0.3287], ["O", 0.3277, 0.0968, 0.3496], ["O", 0.1841, 0.7264, 0.2066], ["O", 0.6968, 0.7977, 0.3299], ["O", 0.4191, 0.2526, 0.1993], ["O", 0.9064, 0.0789, 0.3597], ["Sc", 0.2788, 0.8916, 0.1718], ["Nb", 0.9476, 0.0753, 0.7938], ["Sc", 0.8686, 0.5046, 0.2936], ["O", 0.2934, 0.6844, 0.7821], ["Nb", 0.3139, 0.3815, 0.9055], ["Sc", 0.1703, 0.1965, 0.6105], ["O", 0.8831, 0.7562, 0.0047], ["Nb", 0.4032, 0.0234, 0.7364], ["Sc", 0.7648, 0.3738, 0.845], ["Sc", 0.0061, 0.0142, 0.2171], ["O", 0.731, 0.2524, 0.5094], ["O", 0.1017, 0.6325, 0.6709], ["O", 0.3386, 0.7846, 0.0183], ["Sc", 0.9417, 0.9987, 0.5161], ["O", 0.5743, 0.0481, 0.6807], ["O", 0.6324, 0.4906, 0.5308], ["O", 0.7456, 0.9335, 0.5352], ["O", 0.4594, 0.91, 0.4512], ["Sc", 0.9741, 0.2766, 0.0643], ["Sc", 0.8853, 0.5536, 0.0176], ["O", 0.6013, 0.0636, 0.0263], ["Sc", 0.5521, 0.4729, 0.3548], ["O", 0.6247, 0.3321, 0.7221], ["O", 0.4508, 0.8666, 0.2114], ["O", 0.1606, 0.2477, 0.4414], ["Sc", 0.0483, 0.7841, 0.0664], ["Nb", 0.4643, 0.7203, 0.764], ["O", 0.2484, 0.5255, 0.497], ["Nb", 0.2391, 0.5352, 0.6595], ["Sc", 0.2264, 0.2307, 0.27], ["Sc", 0.6234, 0.9463, 0.401], ["Sc", 0.7973, 0.7487, 0.509], ["O", 0.8756, 0.1182, 0.6453], ["Sc", 0.4752, 0.1916, 0.3534], ["O", 0.0973, 0.7759, 0.8853], ["O", 0.1174, 0.0288, 0.5525], ["Sc", 0.1964, 0.0708, 0.9604], ["Sc", 0.4974, 0.4105, 0.621], ["Sc", 0.2746, 0.9756, 0.4677], ["O", 0.8001, 0.7645, 0.6863], ["Sc", 0.2342, 0.6528, 0.949], ["O", 0.2371, 0.2575, 0.9848], ["O", 0.4781, 0.3446, 0.956], ["O", 0.8316, 0.5782, 0.4631], ["O", 0.5316, 0.6162, 0.8671], ["O", 0.8307, 0.9755, 0.1214], ["O", 0.8986, 0.5941, 0.8383], ["O", 0.5398, 0.5437, 0.186], ["O", 0.0832, 0.1762, 0.1745], ["O", 0.6263, 0.7825, 0.08], ["O", 0.8092, 0.6164, 0.1758], ["O", 0.9238, 0.3678, 0.4218], ["O", 0.8084, 0.2125, 0.1147], ["O", 0.151, 0.9375, 0.3163], ["O", 0.5675, 0.7609, 0.6339], ["O", 0.203, 0.4055, 0.2771], ["Sc", 0.0088, 0.4762, 0.7718], ["O", 0.9406, 0.3791, 0.9163], ["O", 0.3436, 0.8639, 0.6512], ["Sc", 0.5483, 0.7196, 0.2365], ["Sc", 0.415, 0.7432, 0.5043], ["O", 0.4925, 0.6412, 0.3889], ["O", 0.9662, 0.8158, 0.4727], ["O", 0.336, 0.5128, 0.0135], ["O", 0.0928, 0.157, 0.7788], ["O", 0.7952, 0.9602, 0.8582], ["O", 0.718, 0.3958, 0.3218], ["O", 0.2498, 0.9703, 0.8224], ["O", 0.4685, 0.3405, 0.4543], ["O", 0.2306, 0.7808, 0.4583], ["O", 0.4179, 0.5896, 0.6347], ["O", 0.3461, 0.0328, 0.0634], ["Sc", 0.6978, 0.1776, 0.6735], ["Sc", 0.7907, 0.7931, 0.159], ["O", 0.0466, 0.5945, 0.3446], ["O", 0.9648, 0.1069, 0.9655], ["O", 0.9716, 0.4336, 0.158], ["O", 0.0772, 0.6044, 0.0378], ["Sc", 0.9114, 0.7716, 0.8275], ["O", 0.5119, 0.8769, 0.8334], ["Sc", 0.11, 0.4163, 0.4425], ["Sc", 0.7844, 0.2165, 0.335], ["Sc", 0.5454, 0.5059, 0.0173], ["Nb", 0.7871, 0.4186, 0.5278], ["O", 0.9989, 0.9237, 0.7362], ["O", 0.9683, 0.8235, 0.232], ["O", 0.3478, 0.3849, 0.7318], ["O", 0.1225, 0.9491, 0.0761], ["Nb", 0.7691, 0.0796, 0.0088], ["O", 0.3349, 0.1116, 0.6097], ["O", 0.4073, 0.1349, 0.8558], ["Sc", 0.1343, 0.5389, 0.1933], ["Sc", 0.6787, 0.8938, 0.712], ["O", 0.7783, 0.1885, 0.8494]]}, "structure_after_r2scan": {"lattice_angstrom": [[10.33, -0.386, -0.327], [-0.386, 11.42, -0.16], [-0.327, -0.16, 11.319]], "sites_fractional": [["Nb", 0.0766, 0.7686, 0.3646], ["O", 0.8265, 0.3644, 0.6669], ["O", 0.0668, 0.4568, 0.6105], ["Sc", 0.5158, 0.1749, 0.1229], ["Sc", 0.4861, 0.8712, 0.0005], ["O", 0.1665, 0.5136, 0.8097], ["O", 0.7198, 0.4519, 0.9585], ["Sc", 0.2075, 0.8462, 0.7765], ["O", 0.6248, 0.1195, 0.2864], ["O", 0.3478, 0.0975, 0.3639], ["O", 0.2042, 0.7288, 0.2447], ["O", 0.6756, 0.7805, 0.3005], ["O", 0.4374, 0.2795, 0.2443], ["O", 0.892, 0.0668, 0.3492], ["Sc", 0.3127, 0.957, 0.231], ["Nb", 0.9631, 0.0874, 0.8028], ["Sc", 0.8408, 0.5026, 0.2833], ["O", 0.3311, 0.7093, 0.7918], ["Nb", 0.3479, 0.3295, 0.9025], ["Sc", 0.1904, 0.2094, 0.6251], ["O", 0.8996, 0.7202, 0.9948], ["Nb", 0.4141, 0.0459, 0.7484], ["Sc", 0.7134, 0.4625, 0.7851], ["Sc", 0.0074, 0.0065, 0.2106], ["O", 0.6824, 0.2394, 0.5087], ["O", 0.0917, 0.712, 0.6783], ["O", 0.353, 0.7437, 0.051], ["Sc", 0.9227, 0.9907, 0.5027], ["O", 0.5902, 0.0596, 0.7201], ["O", 0.6368, 0.4936, 0.6015], ["O", 0.718, 0.9218, 0.5049], ["O", 0.4253, 0.8823, 0.4001], ["Sc", 0.0183, 0.2797, 0.0737], ["Sc", 0.9013, 0.5242, 0.0117], ["O", 0.6032, 0.0476, 0.0049], ["Sc", 0.4568, 0.4537, 0.3065], ["O", 0.5799, 0.3197, 0.7415], ["O", 0.4897, 0.9023, 0.1838], ["O", 0.1642, 0.2745, 0.4659], ["Sc", 0.0891, 0.772, 0.075], ["Nb", 0.5081, 0.7012, 0.7389], ["O", 0.2163, 0.578, 0.4899], ["Nb", 0.1937, 0.5853, 0.6587], ["Sc", 0.2458, 0.2418, 0.3081], ["Sc", 0.6062, 0.9347, 0.3447], ["Sc", 0.753, 0.7436, 0.4958], ["O", 0.8484, 0.0623, 0.6573], ["Sc", 0.5136, 0.2123, 0.4001], ["O", 0.1196, 0.7606, 0.9012], ["O", 0.1067, 0.046, 0.565], ["Sc", 0.2134, 0.0694, 0.978], ["Sc", 0.4554, 0.4051, 0.6298], ["Sc", 0.269, 0.983, 0.492], ["O", 0.8097, 0.7741, 0.6792], ["Sc", 0.2596, 0.6207, 0.9411], ["O", 0.2138, 0.2825, 0.9967], ["O", 0.4907, 0.2811, 0.9866], ["O", 0.8017, 0.5706, 0.4528], ["O", 0.6036, 0.6004, 0.8256], ["O", 0.8336, 0.9565, 0.103], ["O", 0.8953, 0.5524, 0.8152], ["O", 0.4923, 0.5394, 0.1597], ["O", 0.0958, 0.1741, 0.2076], ["O", 0.606, 0.7379, 0.0526], ["O", 0.7773, 0.5888, 0.1475], ["O", 0.9009, 0.3611, 0.4028], ["O", 0.8236, 0.1969, 0.1234], ["O", 0.1412, 0.9454, 0.3365], ["O", 0.5579, 0.7505, 0.5894], ["O", 0.2382, 0.422, 0.2899], ["Sc", 0.0028, 0.404, 0.775], ["O", 0.9716, 0.3764, 0.9414], ["O", 0.3405, 0.913, 0.6584], ["Sc", 0.4872, 0.7133, 0.2061], ["Sc", 0.3811, 0.7201, 0.4774], ["O", 0.45, 0.6261, 0.3594], ["O", 0.9348, 0.8148, 0.4576], ["O", 0.3958, 0.4931, 0.9348], ["O", 0.047, 0.2267, 0.7446], ["O", 0.8262, 0.9601, 0.8609], ["O", 0.664, 0.394, 0.3413], ["O", 0.3454, 0.949, 0.8881], ["O", 0.4326, 0.3528, 0.4642], ["O", 0.2064, 0.8022, 0.4865], ["O", 0.392, 0.5755, 0.6413], ["O", 0.353, 0.0817, 0.1083], ["Sc", 0.7092, 0.2081, 0.6921], ["Sc", 0.7874, 0.7692, 0.1345], ["O", 0.0179, 0.598, 0.3379], ["O", 0.0066, 0.116, 0.9758], ["O", 0.9724, 0.4315, 0.1723], ["O", 0.1128, 0.5896, 0.0511], ["Sc", 0.9328, 0.7228, 0.8157], ["O", 0.5632, 0.8445, 0.8194], ["Sc", 0.0955, 0.4299, 0.4407], ["Sc", 0.8052, 0.2077, 0.3085], ["Sc", 0.5901, 0.5542, 0.0161], ["Nb", 0.749, 0.4156, 0.5071], ["O", 0.0976, 0.9862, 0.811], ["O", 0.9707, 0.8107, 0.2186], ["O", 0.3075, 0.3448, 0.7257], ["O", 0.1501, 0.9446, 0.0989], ["Nb", 0.7808, 0.0735, 0.9971], ["O", 0.3622, 0.1269, 0.6074], ["O", 0.3173, 0.154, 0.8341], ["Sc", 0.1447, 0.5485, 0.2159], ["Sc", 0.7117, 0.9176, 0.7017], ["O", 0.8034, 0.1783, 0.8582]]}, "run_times": ["r²SCAN and HSE06 on the channel's crystal in our DFT code (4 atoms): 11 s on 16 vCPUs (Intel Xeon).", "melt and quench of the insulator on the channel with PET-MAD, 10 runs (285 atoms): 665 to 1,555 s each on 16 vCPUs (AMD EPYC, Intel Xeon).", "r²SCAN relaxation of the stack in our DFT code, 10 runs (375 atoms): 385 to 1,239 s each on 16 vCPUs (AMD EPYC, Intel Xeon).", "melt, quench and vibrations of the glass with PET-MAD, on its energy's gradient, 6 runs (108 atoms): 3,341 to 3,578 s each on 4 vCPUs (AMD EPYC).", "r²SCAN relaxation of the glass in our DFT code, 6 runs (108 atoms): 97 to 418 s each on 16 vCPUs (AMD EPYC, Intel Xeon).", "levels of the glass in our DFT code, once with HSE06 and twice with dielectric-dependent PBE0, 6 runs (108 atoms): 257 to 333 s each on 16 vCPUs (AMD EPYC)."]}